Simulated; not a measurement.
{"formula": "Mg3VIr4", "space_group": "P4/mmm", "property": "magnetic ordering temperature, exchange couplings and magnons", "method": {"name": "r²SCAN linear response, with a classical Monte Carlo", "program": "The DFT code and UppASD 6.0.2"}, "notes": ["The spins are turned slightly, with all the electrons free to relax, and the energy is mapped on E = −Σ J e·e over pairs of unit vectors, so a positive J favours parallel spins.", "The Curie–Weiss temperature is much rougher than an ordering temperature, and can have the wrong sign where couplings compete.", "A coupling's neighbours are the number of such pairs that an atom of its first site has, on average.", "The values leave out spin–orbit coupling.", "The remaining notes are on the crystal's structure and ground state.", "r²SCAN can give a metal moments that are too large, or that the real one lacks, and can choose the wrong order."], "caution": "Some of these results are doubtful; see the notes after them.", "values": {"neel_temperature_K": 110, "mean_field_temperature_K": 179, "curie_weiss_temperature_K": 177, "model_keeps_the_order": true, "magnon_bandwidth_meV": 255, "mean_spins_with_what_they_induce_μB": {"V": 0.49}, "chief_couplings": [{"pair": "V–V", "distance_Å": 3.04, "neighbours": 4, "spins": "parallel", "J_meV": 7.05}, {"pair": "V–V", "distance_Å": 4.31, "neighbours": 4, "spins": "parallel", "J_meV": 1.96}, {"pair": "V–V", "distance_Å": 6.09, "neighbours": 4, "spins": "parallel", "J_meV": 2.79}, {"pair": "V–V", "distance_Å": 8.61, "neighbours": 4, "spins": "parallel", "J_meV": -0.42}, {"pair": "V–V", "distance_Å": 9.13, "neighbours": 4, "spins": "parallel", "J_meV": 0.52}, {"pair": "V–V", "distance_Å": 14.21, "neighbours": 16, "spins": "opposed", "J_meV": 0.06}]}, "structure": {"cell": {"a": 3.045, "c": 12.469}, "sites": [["Mg", "1a", 0, 0, 0], ["Mg", "2g", 0, 0, 0.2467], ["V", "1b", 0, 0, 0.5], ["Ir", "2h", 0.5, 0.5, 0.1243], ["Ir", "2h", 0.5, 0.5, 0.3839]], "relaxed_in": "r²SCAN", "starting_structure": "a calculated one from the Alexandria database"}, "ground_state": {"method": "r²SCAN", "program": "dft", "energy_above_hull_meV_per_atom": 74, "magnetic_order": "antiferromagnetic", "kind_of_order_is_decided_in_this_method": false}, "notes_on_the_results": {"notes": ["In this calculation it is a metal.", "All of one atom's couplings add up to: V +46.3 meV. In such a sum each counts as positive where it favours this order. The model fades them out between 12 and 24 Å, and each sum is of the faded ones, though the chief couplings are given whole. In the model, parallel spins lie 0.32 meV per spin above this order, with the structure held.", "In the model this order is stable against every small turn, so no spiral, canting or other order lies lower.", "In one direction its order has next to no stiffness, since its layers or chains are hardly coupled or since couplings cancel, and a lone layer or chain of such spins never quite orders. So the Monte Carlo's figure is only an estimate: the temperature at which the order spreads across the finite sample that was simulated, or across one of its layers. Whether and where the real crystal orders would depend on its anisotropy and on quantum fluctuations, which are left out.", "The magnons are from linear spin-wave theory without anisotropy, and long waves travel at 7.5 km/s in the fastest direction. The long waves' speed in the slowest direction couldn't be settled. But the long waves depend too much on distant couplings for that to be given as a value. The higher magnons would be broadened by the electrons' spin flips. The model holds these small moments at a fixed size, so its magnons may be far off.", "The response is on a k-mesh of 450 points, with a smearing of 0.1 eV.", "Moments this small change their size as they turn, which the model leaves out, so the temperatures may be wrong by a factor of two or more.", "A metal's distant couplings converge slowly. In our test on 142 metals of up to 16 atoms, by the force theorem, a k-mesh 1.5 times as fine, with the couplings faded out by 36 Å, changed the mean-field temperature by a median 1%. It changed those stiffnesses and magnon speeds that we would give as values by a median 3%, and one in ten by over 14%, and it reversed the order's stability against small turns in 9 of the metals.", "The remaining notes are on the crystal's structure and ground state.", "The crystal lies 74 meV per atom above another structure of this formula, one built by analogy with a form of UMg₃Ir₄, in space group P4/mmm too but with its atoms arranged differently.", "The magnetic order is undecided, since the lowest states are too close to rank with confidence."]}, "run_times": {"this_property": ["r²SCAN single point (16 atoms, 98 k-points, spin-polarised, light settings): 8 s on 4 vCPUs (AMD EPYC).", "r²SCAN single point with exchange couplings (16 atoms, 450 k-points, spin-polarised): 5.9 min on 16 vCPUs (Intel Xeon).", "UppASD, classical Heisenberg Monte Carlo temperature scan with the model's ground state and spin waves (2 spins and 482 couplings per cell, supercells of some thousands of spins): 6.6 min on 2 vCPUs (AMD EPYC).", "Together these used 1.8 vCPU-hours."]}}